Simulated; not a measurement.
{"formula": "KNaReCl6", "space_group": "P-31c", "property": "relaxed structure and formation energy", "method": {"name": "r²SCAN+rVV10", "program": "dft"}, "notes": ["A learned potential took the relaxation's first steps, and DFT finished it. No distortion of lower symmetry was looked for, except any that an order of spins or orbitals brings, so the crystal may be unstable against one.", "The values with spin–orbit coupling rest on a further run, with no atom moved and the spins started along c. All the others leave it out.", "The hull is built from a list of measured and predicted phases of these elements, in the same method. Most of those were relaxed by a learned potential and then loosely by DFT, which in a few left the potential's cell as it was.", "In our tests the cohesive energies of 22 transition metals missed by 0.4 eV per atom on average, and a compound carries its elements' errors in proportion.", "The formation energy is relative to bcc K, bcc Na, hcp Re and Cl₂ molecules.", "Our list of phases has no other structure of this formula, so none was compared.", "Its gap is called direct or indirect in the zone of the magnetic cell, which is twice as large as the crystal's primitive cell and folds its bands.", "Without a U, the gap in r²SCAN+rVV10 of a compound with moments on an open d shell can be several times too narrow.", "With spin–orbit coupling a gap in r²SCAN+rVV10 is usually too narrow, so it needn't be nearer the real one than the gap without.", "The magnetic orders were compared without spin–orbit coupling, which is strong on Re, and can change which is lowest.", "r²SCAN+rVV10 can choose the wrong magnetic order, or give one to a crystal that really has none."], "caution": "Some of these results are doubtful; see the notes after them.", "structure": {"cell": {"a": 6.79, "c": 12.566}, "sites": [["K", "2b", 0, 0, 0], ["Na", "2c", "1/3", "2/3", 0.25], ["Re", "2d", "2/3", "1/3", 0.25], ["Cl", "12i", 0.0438, 0.3897, 0.6405]], "relaxed_in": "r²SCAN+rVV10", "before_relaxation": {"source": "a calculated one from the Alexandria database", "space_group": "P-31c", "cell": {"a": 6.941, "c": 13.159}, "sites": [["K", "2b", 0, 0, 0], ["Na", "2c", "1/3", "2/3", 0.25], ["Re", "2d", "2/3", "1/3", 0.25], ["Cl", "12i", 0.0487, 0.3927, 0.645]]}}, "values": {"formation_energy_eV_per_atom": -1.522, "energy_above_hull_meV_per_atom": 45, "cohesive_energy_eV_per_atom": 3.51, "band_gap_eV": 2.03, "gap_is_direct": false, "least_direct_gap_eV": 2.07, "density_g_per_cm3": 3.05, "volume_Å3_per_atom": 27.87, "magnetic_order": "antiferromagnetic", "kind_of_order_is_decided_in_this_method": true, "net_moment_μB_per_formula_unit": 0.0, "formation_energy_with_spin_orbit_eV_per_atom": -1.514, "band_gap_with_spin_orbit_eV": 1.81, "dimensions_of_bonding": 3, "is_polar": false, "nearest_neighbours_Å": {"Re–Cl": 2.37, "Na–Cl": 2.76, "K–Cl": 3.07}, "neighbours": {"K": "6 Cl at 3.07 Å [KCl₆ octahedron]", "Na": "6 Cl at 2.76 Å [NaCl₆ octahedron, angles 73 to 97°]", "Re": "6 Cl at 2.37 Å [ReCl₆ octahedron]", "Cl": "1 Re at 2.37 Å, 1 Na at 2.76 Å and 1 K at 3.07 Å"}, "shortest_distances_of_other_pairs_Å": {"Na–Re": 3.92}, "lowest_mixture_of_other_formulas": [{"formula": "K2ReCl6", "space_group": "Fm-3m", "share_of_atoms": 0.5, "formation_energy_eV_per_atom": -1.634, "structure_is_from": "the Materials Project"}, {"formula": "Na2ReCl6", "space_group": "P2_1/c", "share_of_atoms": 0.5, "formation_energy_eV_per_atom": -1.499, "structure_is_from": "Alexandria"}], "energy_above_that_mixture_meV_per_atom": 45}, "notes_on_the_results": {"notes": ["Through its 6 Cl, Na shares edges with 3 Re. Through its 6 Cl, Re shares edges with 3 Na. That count leaves out K.", "Its band edges weren't searched for again with spin–orbit coupling, so its gap with that may be too wide."], "on_the_method": {"known_error": "On compounds with a large volume per atom in our tests, it missed measured formation enthalpies by 0.06 eV per atom and volumes by 1.7% on average. Its competing phases and elements may have used any of our builds. Put on one zero, their energies agreed within 0.13 meV per atom in nine of ten, but about one magnetic run in fifty ended in another state."}}, "run_times": {"relaxation_and_ground_state": ["The learned potential PET-MAD, first guess at the structure, which DFT may not use (18 atoms): 12 s on 4 vCPUs (AMD EPYC).", "r²SCAN+rVV10 single point, 5 runs (18 atoms): from 10 s (18 k-points, light settings) to 22 s (32 k-points, spin-polarised, light settings) on 4 vCPUs (Intel Xeon), summing to 89 s.", "r²SCAN+rVV10 single point, 7 runs (spin-polarised): from 5 s (36 atoms, 9 k-points, light settings) to 46 s (36 atoms, 54 k-points) on 16 vCPUs, summing to 2.2 min.", "r²SCAN+rVV10 relaxation (18 atoms, 32 k-points, spin-polarised, 6 steps): 14 s on 16 vCPUs (Intel Xeon).", "r²SCAN+rVV10 single point with band energies, 3 runs (36 atoms, spin-polarised): from 12 s (12 k-points, bands at 9 k-points) to 3.5 min (54 k-points, bands at 57 k-points) on 16 vCPUs, summing to 4.2 min.", "r²SCAN+rVV10+SOC single point with band energies (36 atoms, 12 k-points, bands at 9 k-points): 38 s on 16 vCPUs (AMD EPYC).", "Together these used 2.0 vCPU-hours."]}}